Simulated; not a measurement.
{"formula": "Sc4As3Te", "space_group": "Cmmm", "property": "orbital make-up of the electronic states", "method": {"name": "r²SCAN, with Löwdin's projections of the states", "program": "our DFT code", "known_error": "In our tests on 61 crystals, our DFT code and VASP agreed within 0.05 eV on a centre and 1 point on a share nine times in ten, but another choice of orbitals often changes a share by 10 to 60% of itself, and typically moves a centre by 0.1 eV, or by 0.3 for an early metal's d and 0.7 for a metal's p."}, "notes": ["Our DFT code projects the states on free atoms' orbitals, made orthogonal by Löwdin's method, and our own script averages over energy, so counts and shares are approximate.", "A shell's centre is the mean energy of the middle 80% of its filled states, over all its element's atoms, and its marks are the means around their 10% and 90% points. Its count includes its share of the bonds, so a formally empty shell has one too.", "Energies are from the Fermi level, and states are counted down to −17 eV. A shell may have gaps between its marks, so its centre is a mean and needn't be a level. Weight in a distant band can pull a mark far out, and the centre too.", "Densities of states are of both spins, and are converged to about 5%, except beside narrow peaks and in dips. Those at the Fermi level are averaged over about 0.1 eV, so beside a steep edge they take in its tail.", "The rest of the states lies in shells that aren't named, such as most elements' outer s, or in no orbital, as between the atoms. Most metals' empty p shells aren't projected on, so their neighbours' counts and shares take in part of that weight.", "The d shell of Sc is wide enough to take in part of the neighbours' states, so its weight in the filled states and at the Fermi level can be too high.", "These states are calculated without spin–orbit coupling, which would split Te 5p."], "caution": "The crystal's structure or ground state is in some doubt; see the notes after the results.", "structure": {"cell": {"a": 7.914, "b": 11.142, "c": 3.931}, "sites": [["Sc", "4g", 0.2698, 0, 0], ["Sc", "4j", 0, 0.2591, 0.5], ["As", "2c", 0.5, 0, 0.5], ["As", "4e", 0.25, 0.25, 0], ["Te", "2d", 0, 0, 0.5]], "relaxed_in": "r²SCAN", "starting_structure": "a calculated one from the Alexandria database"}, "values": {"filled_shells": {"Sc 3d": {"electrons_per_atom": 1.8, "centre_eV": -3.03, "lower_mark_eV": null, "upper_mark_eV": -0.8}, "As 4s": {"electrons_per_atom": 1.6, "centre_eV": -11.25, "lower_mark_eV": -11.9, "upper_mark_eV": -10.3}, "As 4p": {"electrons_per_atom": 4.1, "centre_eV": -3.17, "lower_mark_eV": -4.9, "upper_mark_eV": -1.9}, "Te 5s": {"electrons_per_atom": 1.7, "centre_eV": -12.63, "lower_mark_eV": -13.1, "upper_mark_eV": -11.2}, "Te 5p": {"electrons_per_atom": 4.6, "centre_eV": -4.23, "lower_mark_eV": -5.5, "upper_mark_eV": -2.4}}, "states_at_the_fermi_level_per_eV_per_atom": 0.27, "mean_states_per_eV_per_atom_in_ranges_from_the_fermi_level": {"−1.5 to 0 eV": 0.14, "−0.3 to 0 eV": 0.21, "0 to 0.3 eV": 0.38, "0 to 1.5 eV": 0.73}, "shares_at_the_fermi_level_percent": {"Sc 3d": 84, "As 4p": 7, "Te 5p": 3, "the rest": 5}, "states_at_the_fermi_level_per_eV_per_atom_of_its_element": {"Sc 3d": 0.45, "As 4s": 0.002, "As 4p": 0.053, "Te 5s": 0.002, "Te 5p": 0.058}}, "ground_state": {"method": "r²SCAN", "program": "our DFT code", "energy_above_hull_meV_per_atom": 36, "magnetic_order": "none"}, "notes_on_the_results": {"notes": ["Part of Sc 3d lies far down, among the s bands, which pull its lower mark down to −7.8 eV, so that isn't given as a value.", "Within 1.5 eV of the Fermi level the density of states, per eV and atom and averaged over about 0.1 eV, is highest (1.52) at the upper end of that range. Within 1.5 eV of the Fermi level it is lowest (0.079) at −0.85 eV.", "The remaining notes are on the crystal's structure and ground state.", "Another structure of this formula, one built by analogy with a form of Sc₄P₃Te, in space group P6_3/mmc, lies 35 meV per atom below the crystal."]}, "run_times": {"this_property": ["Our DFT code, r²SCAN single point with density of states (8 atoms, 324 k-points, 1,700-point k-mesh for the density of states): 22 s on 16 vCPUs (AMD EPYC)."]}}